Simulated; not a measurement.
{"formula": "Li2NpF8", "space_group": "I4/mmm", "property": "refractive index and optical absorption", "method": {"name": "r²SCAN by independent particles, moved to HSE06's gap, without excitons, local fields, phonons or spin–orbit coupling", "program": "dft", "known_error": "In our test on PbTe, whose gap spin–orbit coupling nearly closes, this method falsely made it a solar cell of 28% efficiency."}, "notes": ["Spin–orbit coupling, which is left out, splits a partly filled f shell, and may change the gap and this spectrum markedly.", "The onsets share the error of HSE06's gap. We have no test on such magnets, and in our tests on four magnetic dioxides of actinides HSE06 missed the measured gap by 0.3 eV on average.", "Coordinates of k are in the reciprocal axes of the conventional cell.", "The remaining notes are on the crystal's structure and ground state.", "A partly filled 5f shell has several states in r²SCAN, and a calculation can end in one that is up to 0.1 eV per atom above the lowest, with another gap and another ranking of the magnetic orders.", "The ground state's moments on neptunium are the spins alone, without the orbital moments that spin–orbit coupling brings. The real moments on neptunium, and their order, may be quite different, or they may vanish.", "r²SCAN puts the filled 5f levels of neptunium too high and the empty ones too low, so the real gap may be much wider than r²SCAN's, as it was by 1.5 to 2 eV in our tests of three dioxides.", "With spin–orbit coupling a gap in r²SCAN is usually too narrow, so it needn't be nearer the real one than the gap without.", "r²SCAN can choose the wrong magnetic order, or give one to a crystal that really has none."], "caution": "Some of these results are doubtful; see the notes after them.", "values": {"refractive_index_at_long_wavelengths": 1.69, "electronic_permittivity": 2.87, "refractive_index_at_589_nm": 1.73, "refractive_index_at_589_nm_by_polarisation": {"across c": 1.7, "along c": 1.78}, "birefringence_at_long_wavelengths": 0.065, "birefringence_at_589_nm": 0.075, "abbe_number": 25, "onset_of_direct_absorption_at_1_per_μm_eV": 4.47, "onset_above_band_gap_eV": 1.31, "onset_of_direct_absorption_at_10_per_μm_eV": 4.73, "direct_absorption_at_589_nm_per_μm": 0, "efficiency_of_an_ideal_solar_cell_0.5_μm_thick_by_direct_absorption_percent": 0.6}, "structure": {"cell": {"a": 5.167, "c": 10.025}, "sites": [["Li", "4d", 0, 0.5, 0.25], ["Np", "2a", 0, 0, 0], ["F", "16m", 0.2338, 0.2338, 0.1233]], "relaxed_in": "r²SCAN", "starting_structure": "a guess, made by putting other elements into a structure that a learned potential had relaxed, and scaling its cell"}, "ground_state": {"method": "r²SCAN", "program": "dft", "energy_above_hull_meV_per_atom": 144, "magnetic_order": "ferromagnetic", "kind_of_order_is_decided_in_this_method": false}, "notes_on_the_results": {"notes": ["Spin–orbit coupling takes much of r²SCAN's gap, so this spectrum, which lacks it, may be far from the real one.", "Every transition is moved up by 2.37 eV, which makes the least direct gap 3.16 eV, as in HSE06. That is also its band gap, to within 0.02 eV.", "The transition across r²SCAN's least direct gap, at the zone-boundary point k = (0.5, 0.5, 0), is forbidden or nearly so: its Kane energy 2|p|²/m is under 0.01 eV. No transition at that point up to 3.0 eV higher has a mean Kane energy of 1 eV.", "Direct absorption that is under 1 per μm, but can still matter in a thick piece, begins at the least direct gap of 3.16 eV.", "Some polarisation reaches 1 per μm at 4.44 eV, and at 4.62 eV all of them do, a spread of 0.18 eV. By axis, it is first reached at 4.62 eV across c and 4.44 eV along c.", "Up to 10 eV, the mean ε₂, smoothed by 0.1 eV, has peaks of 1.5 at 5.0 eV, 3.7 at 6.0 eV and 3.3 at 7.9 eV.", "Sunlight (AM1.5G) offers 1.2 mA/cm² above the band gap of 3.15 eV, of which a film 500 nm thick on a mirror, with no reflection at its front, absorbs 0.3. With only the radiative loss of a perfect absorber with that gap, a film's efficiency would be 0.6%. That is as uncertain as the absorption near the edge.", "The shift exceeds the gap that it corrects, so the strength of the absorption near the edge is uncertain. Where that absorption is strong, the index is uncertain too, even at long wavelengths. In a magnet one shift for all transitions is crude, and those within an ion's own shell, which colour many such crystals, are missing. With Np, spin–orbit coupling could lower the edge by anything from almost nothing to about 1.2 eV, and no value from this spectrum is corrected for that. If p, d or f levels of Np form a band edge, spin–orbit coupling mixes them, which can brighten a weak or forbidden transition, though not one that parity forbids, and can shrink the spread between polarisations. r²SCAN misplaces the f levels of Np, so the transitions from or to them are unreliable.", "The remaining notes are on the crystal's structure and ground state.", "The magnetic order is undecided, since the lowest states are too close to rank with confidence."]}, "run_times": {"this_property": ["HSE06 single point with band energies, 2 runs (11 atoms, 75 k-points, bands at 5 k-points, spin-polarised): 60 to 81 s each on 16 vCPUs (Intel Xeon).", "PBEsol+U single point, 2 runs (11 atoms, 16 k-points, spin-polarised): 6 to 8 s each on 4 vCPUs (Intel Xeon).", "PBEsol+U search for the lowest filling of the orbitals (11 atoms, 16 k-points, spin-polarised, light settings): 58 s on 4 vCPUs (Intel Xeon).", "r²SCAN single point with independent-particle optics, 2 runs (11 atoms, 288 k-points, spin-polarised): 27 s (1 k-point for the optics, 27 empty bands) and 7.2 min (43 empty bands, k·p interpolation between the k-points) on 4 vCPUs.", "Together these used 73 vCPU-minutes."]}}